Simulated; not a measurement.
{"formula": "Co3Ga2Ge", "space_group": "Cmmm", "property": "magnetic ground state among collinear orders", "method": {"name": "r²SCAN", "program": "dft", "known_error": "On metals of V to Ni other than oxides and halides in our tests, it told rightly whether a magnet has a net moment or is an antiferromagnet in 82 of 96, made strong magnets' net moments 14% too large on average, and gave moments to 13 of 22 that have no magnetic order. Its competing phases and elements may have used any of our builds. Put on one zero, their energies agreed within 0.13 meV per atom in nine of ten, but about one magnetic run in fifty ended in another state."}, "notes": ["The moments are spins alone, and a site's is that within a sphere whose radius is about 0.4 of its atom's shortest bond.", "A label such as Co1 counts that element's sites, in the structure's order.", "The polarisation is averaged over about 0.1 eV.", "Moments that are too large can reverse the polarisation's sign, as they do in iron.", "r²SCAN puts the magnetic metals Cr, Fe and Co too low in energy beside many of their compounds, so one that has been made can seem unstable, most of all where that element is among its competing phases.", "In our tests r²SCAN made most magnetic metals' net moments too large, a few by over half. A weak moment can be several times too large, and even a large one may not be real."], "caution": "Some of these results are doubtful; see the notes after them.", "structure": {"cell": {"a": 4.045, "b": 12.151, "c": 2.857}, "sites": [["Co", "2a", 0, 0, 0], ["Co", "4i", 0, 0.3396, 0], ["Ga", "4j", 0, 0.1706, 0.5], ["Ge", "2c", 0.5, 0, 0.5]], "relaxed_in": "r²SCAN", "starting_structure": "a calculated one from the Alexandria database"}, "values": {"magnetic_order": "ferromagnetic", "kind_of_order_is_decided_in_this_method": true, "net_moment_μB_per_formula_unit": 1.93, "magnetisation_T": 0.32, "site_moments_μB": {"Co1": 0.74, "Co2": 0.76}, "spin_polarisation_at_fermi_level_percent": 24, "list_of_orders": [{"order": "parallel spins", "energy_meV_per_magnetic_atom": 0}, {"order": "spins opposed in half of the Co1–Co2 pairs at 2.81 Å, none of the Co1–Co1 pairs at 2.86 Å, half of the Co2–Co2 pairs at 2.97 Å and all of the Co1–Co2 pairs at 4.13 Å", "energy_meV_per_magnetic_atom": 24}, {"order": "spins opposed in none of the Co1–Co2 pairs at 2.81 Å, half of the Co1–Co1 pairs at 2.86 Å, none of the Co2–Co2 pairs at 2.97 Å and none of the Co1–Co2 pairs at 4.13 Å", "energy_meV_per_magnetic_atom": 25}]}, "ground_state": {"method": "r²SCAN", "program": "dft", "energy_above_hull_meV_per_atom": 56}, "notes_on_the_results": {"notes": ["By their coarse meshes of k-points, the list's energies can be several meV off.", "This is the lowest state found from 14 collinear starts. The list's distances and energies, per Co, are from rougher runs with fewer k-points, on the structure relaxed from parallel spins. With the two compared states relaxed and with the full k-points, the best other state lies 17.6 meV per Co higher. The list leaves out further states, from +27 up.", "The best other state, which lay at +24 meV per Co in the rougher runs, has relaxed into a structure that differs from the ground state's by a strain of up to 2.2%. A start with parallel spins that is relaxed from there reaches no clearly lower form."]}}